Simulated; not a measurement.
{"material": "YB₁₂ on AlP(001)", "family": "metallic compounds on III–V and II–VI semiconductors", "design": {"semiconductor": "AlP", "face": "(001)", "contact": "YB12"}, "name": "YB₁₂ on AlP(001)", "semiconductor": "AlP", "semiconductor_face": "(001)", "contact": "YB12", "contact_structure": "relaxed from COD 2310102", "contact_space_group": "Fm-3m", "spin": "none, so any magnetic order is left out", "terminating_element": null, "segregated_element": null, "method": "Periodic cells of alternating semiconductor and contact, each with two interfaces and its own orientation of the contact, which takes the strain. The learned potential PET-MAD chose each cell's endings and arrangement. Our DFT code then relaxed all but the semiconductor's middle in r²SCAN (PAW, 480 eV). A barrier joins r²SCAN's Fermi level to the bulk's HSE06 band edges through the electrostatic potential in that middle, with spin–orbit coupling in the valence edge. It and the interface energy are means of the cell's two interfaces. The interface energy is against the bulk semiconductor and the strained contact, whose strain energy is the learned potential's, at the chemical potentials given, which are in the middle of any range that is left free, and against the pure element for any added atoms. That with no reservoir has each cell at the potentials that favour it least, of those that the two crystals allow. A relaxation has settled once its forces are under 0.12 eV/Å and the next step promises under 0.03 eV, or once they are under 0.35 eV/Å and two steps have gained under 0.03 eV.", "check_against_measurements": {"summary": "This method failed its comparison with measurements on such contacts. Against 47 published barriers of cleanly laid contacts on III–V crystals, nearly all pure metals and two on an antimony-covered face, it was 0.30 eV off (root mean square), and 0.19 eV too low on average. The difference between two contacts on one crystal was 0.22 eV off, which is worse than the 0.17 eV of predicting none, though the difference between two semiconductors under one metal did beat that. These compounds, the ordered alloys and interface energies are unchecked. So these values are this method's, and aren't known to be a real contact's.", "properties": {}}, "notes": ["every interface is clean and at 0 K; the search lets the outer 3 to 4 Å of each crystal mix, which for a reactive metal can take up most or all of the contact, as that may be only 11 Å thick", "the search is short and can miss the lowest arrangement, and the barriers have no image lowering or band bending", "the k-mesh is shifted to leave out the zone's centre, so states at a band's very edge aren't sampled; a negative barrier means that the Fermi level lies in the band, and its size is rough", "VASP supplied the band edges' small steps from the k-mesh to the true extrema, and the spin–orbit shift"], "caution": "Some of these results are doubtful; see the notes after them.", "electron_barrier_eV": 0.53, "hole_barrier_eV": 1.72, "hse06_band_gap_eV": 2.26, "interface_energy_J_per_m2": 1.55, "interface_energy_with_no_reservoir_J_per_m2": 2.28, "values_are": "means over the cells", "cells_without_a_result": 0, "barrier_standard_error_eV": 0.38, "barrier_standard_error_is": "from these cells' scatter", "chemical_potentials_against_the_elements_eV": {"Al": -0.75, "P": -0.75, "Y": -1.74, "B": -0.14}, "cells": [{"contact_face": "(111)", "contact_strains_percent": [3.3, -0.6], "area_angstrom2": 74.9, "formula": "Al40B126P46Y12", "electron_barrier_eV": 0.92, "hole_barrier_eV": 1.34, "interface_energy_J_per_m2": 1.63, "rough_electron_barriers_at_the_semiconductors_upper_and_lower_faces_from_the_field_in_its_middle_eV": [0.77, 1.07], "k_mesh": [6, 2, 1], "largest_force_eV_per_angstrom": 0.105, "relaxation_settled": true, "thickest_mixed_layer_angstrom": 0.0, "contact_atoms": 138, "contact_atoms_over_3.6_angstrom_from_the_semiconductors": 96, "structure_from_the_learned_potential": {"lattice_angstrom": [[3.869, 3.869, 0.0], [-11.608, 7.738, 0.0], [1.604, -1.622, 39.434]], "species": ["B", "B", "B", "B", "B", "B", "B", "B", "B", "B", "B", "B", "B", "B", "B", "B", "B", "B", "B", "B", "B", "B", "B", "B", "B", "B", "B", "Y", "Y", "Y", "B", "B", "B", "B", "B", "B", "B", "B", "B", "P", "P", "P", "P", "P", "P", "Al", "Al", "Al", "Al", "Al", "P", "P", "P", "P", "P", "Al", "Al", "Al", "Al", "Al", "P", "P", "P", "P", "P", "Al", "Al", "Al", "Al", "Al", "P", "P", "P", "P", "P", "Al", "Al", "Al", "Al", "Al", "P", "P", "P", "P", "P", "Al", "Al", "Al", "Al", "Al", "P", "P", "P", "P", "P", "Al", "Al", "Al", "Al", "Al", "P", "P", "P", "P", "P", "Al", "Al", "Al", "Al", "Al", "P", "P", "P", "P", "P", "Al", "Al", "Al", "Al", "Al", "P", "P", "P", "P", "P", "B", "B", "B", "B", "B", "B", "B", "B", "B", "Y", "Y", "Y", "B", "B", "B", "B", "B", "B", "B", "B", "B", "B", "B", "B", "B", "B", "B", "B", "B", "B", "B", "B", "B", "B", "B", "B", "B", "B", "B", "B", "B", "B", "B", "B", "B", "B", "B", "B", "Y", "Y", "Y", "B", "B", "B", "B", "B", "B", "B", "B", "B", "B", "B", "B", "B", "B", "B", "B", "B", "B", "B", "B", "B", "B", "B", "B", "B", "B", "B", "B", "B", "B", "B", "B", "B", "B", "B", "B", "Y", "Y", "Y", "B", "B", "B", "B", "B", "B", "B", "B", "B"], "cartesian_positions_angstrom": [[1.906, 3.011, -14.826], [-1.562, 3.913, -14.818], [1.496, 4.752, -14.797], [-8.03, 10.347, -14.806], [0.619, 1.702, -14.767], [-5.861, 8.148, -14.747], [-1.136, 2.144, -14.76], [-3.248, 4.341, -14.75], [-8.842, 7.336, -14.713], [-7.601, 8.608, -14.698], [-10.589, 7.753, -14.717], [-0.641, 6.871, -14.692], [-3.642, 6.095, -14.669], [-2.375, 7.319, -14.688], [-5.436, 6.465, -14.727], [-0.227, 5.169, -14.696], [-4.562, 9.443, -14.65], [-6.719, 5.166, -14.606], [1.124, 3.705, -13.382], [-0.615, 4.061, -13.337], [-6.528, 8.91, -13.279], [-0.121, 2.342, -13.295], [-7.14, 10.589, -13.293], [-9.233, 6.39, -13.226], [-5.192, 3.8, -13.203], [-3.865, 5.084, -13.203], [-5.634, 5.543, -13.169], [-2.783, 2.579, -12.656], [-9.383, 9.019, -12.632], [-4.088, 7.752, -12.543], [-8.117, 6.715, -11.954], [2.001, 4.042, -11.944], [-0.442, 1.278, -11.917], [-1.109, 4.831, -11.904], [-6.483, 6.443, -11.929], [-6.986, 8.078, -11.858], [-1.46, 6.584, -11.863], [-7.953, 11.114, -11.865], [-2.811, 5.392, -11.817], [0.421, 4.236, -10.644], [-7.568, 9.642, -10.5], [-7.728, 5.533, -10.342], [-4.227, 3.115, -10.225], [-0.03, 2.112, -10.204], [-3.81, 5.305, -10.1], [-2.16, 1.883, -9.026], [-5.842, 5.822, -8.952], [-9.541, 9.614, -8.975], [-5.757, 9.704, -8.959], [-1.95, 5.859, -8.721], [-5.814, 7.764, -7.587], [1.975, 3.839, -7.579], [-9.653, 7.732, -7.554], [-1.906, 3.808, -7.519], [-5.873, 3.954, -7.433], [-11.599, 7.748, -6.168], [-3.928, 7.747, -6.123], [-7.731, 7.736, -6.166], [0.036, 3.838, -6.166], [-3.861, 3.88, -6.148], [0.0, 1.935, -4.788], [-7.738, 5.804, -4.788], [-7.738, 9.673, -4.788], [0.0, 5.804, -4.788], [-3.869, 5.804, -4.788], [-5.804, 9.673, -3.42], [-1.935, 5.804, -3.42], [-5.804, 5.804, -3.42], [-9.673, 9.673, -3.42], [-1.935, 1.935, -3.42], [-9.673, 7.738, -2.052], [-5.804, 3.869, -2.052], [-5.804, 7.738, -2.052], [1.935, 3.869, -2.052], [-1.935, 3.869, -2.052], [-3.869, 7.738, -0.684], [0.0, 3.869, -0.684], [-3.869, 3.869, -0.684], [-7.738, 7.738, -0.684], [0.0, 0.0, -0.684], [-7.738, 5.804, 0.684], [0.0, 5.804, 0.684], [-3.869, 5.804, 0.684], [-7.738, 9.673, 0.684], [0.0, 1.935, 0.684], [-1.935, 5.804, 2.052], [-9.673, 9.673, 2.052], [-1.935, 1.935, 2.052], [-5.804, 5.804, 2.052], [-5.804, 9.673, 2.052], [-5.804, 3.869, 3.42], [1.935, 3.869, 3.42], [-1.935, 3.869, 3.42], [-5.804, 7.738, 3.42], [-9.673, 7.738, 3.42], [0.0, 3.869, 4.788], [-7.738, 7.738, 4.788], [0.0, 0.0, 4.788], [-3.869, 3.869, 4.788], [-3.869, 7.738, 4.788], [0.037, 5.776, 6.175], [-7.776, 9.696, 6.164], [0.014, 1.94, 6.219], [-3.866, 5.796, 6.137], [-7.754, 5.81, 6.125], [-5.819, 5.791, 7.459], [-5.819, 9.752, 7.47], [-1.925, 5.728, 7.488], [-1.921, 1.901, 7.615], [1.95, 1.972, 7.627], [-5.851, 7.79, 8.735], [-1.942, 7.691, 8.777], [-2.034, 3.869, 8.968], [-9.59, 7.725, 8.974], [2.012, 3.869, 9.089], [-3.926, 7.697, 10.037], [-0.068, 3.89, 10.301], [-7.606, 7.719, 10.308], [-4.034, 3.887, 10.348], [-11.427, 7.697, 10.47], [-7.05, 5.614, 11.483], [-4.78, 6.003, 11.527], [-0.588, 5.802, 11.606], [0.043, 2.005, 11.689], [-7.193, 9.494, 11.866], [-4.838, 7.193, 13.167], [-5.576, 8.832, 13.18], [-3.759, 8.648, 13.18], [1.239, 2.414, 13.204], [-8.652, 9.767, 13.241], [0.314, 5.941, 13.31], [-2.34, 3.198, 13.497], [-3.876, 3.722, 13.621], [-9.864, 8.62, 13.642], [-2.433, 6.075, 13.884], [-1.152, 0.893, 13.948], [-7.613, 7.342, 13.96], [-6.558, 5.004, 14.562], [0.529, 3.18, 14.592], [-5.173, 6.26, 14.606], [-4.87, 4.505, 14.632], [-0.012, 4.914, 14.641], [-1.202, 3.561, 14.642], [-6.09, 9.536, 14.652], [-10.272, 7.394, 14.659], [-7.791, 10.135, 14.683], [-2.874, 7.782, 16.01], [0.105, 2.17, 16.038], [-3.722, 4.801, 16.03], [-2.023, 4.383, 16.043], [-4.127, 6.536, 16.043], [-8.894, 6.073, 16.059], [-11.092, 8.208, 16.074], [-8.038, 9.051, 16.101], [-7.207, 5.664, 16.084], [1.415, 3.455, 16.132], [-9.306, 7.816, 16.11], [1.022, 5.221, 16.085], [-5.879, 6.949, 16.117], [-0.713, 5.658, 16.13], [-4.997, 3.482, 16.124], [-1.618, 2.614, 16.119], [-6.294, 8.621, 16.151], [-8.511, 10.784, 16.158], [-7.075, 9.368, 17.572], [-5.795, 4.224, 17.536], [-0.545, 2.912, 17.543], [-9.632, 6.766, 17.551], [-4.47, 5.519, 17.517], [0.674, 4.274, 17.551], [-7.492, 11.105, 17.572], [-6.212, 5.946, 17.549], [-1.073, 4.635, 17.555], [-4.612, 8.23, 18.242], [-3.332, 3.08, 18.235], [-9.782, 9.517, 18.246], [-6.905, 6.639, 18.933], [-1.748, 5.363, 18.938], [3.382, 4.048, 18.935], [-8.639, 7.05, 18.933], [-3.485, 5.799, 18.933], [1.658, 4.568, 18.947], [-7.369, 8.378, 18.962], [-2.203, 7.107, 18.941], [-0.85, 1.925, 18.937], [-5.896, 6.961, 20.365], [-0.769, 5.643, 20.439], [-11.068, 8.256, 20.353], [-7.187, 5.658, 20.42], [-2.056, 4.344, 20.375], [-8.481, 10.816, 20.418], [-6.33, 8.698, 20.406], [-5.021, 3.545, 20.381], [0.118, 2.26, 20.395], [-8.953, 6.077, 20.406], [-3.787, 4.802, 20.41], [1.371, 3.49, 20.365], [-9.372, 7.84, 20.354], [-4.215, 6.552, 20.386], [0.921, 5.224, 20.441], [-8.07, 9.131, 20.424], [-2.899, 7.834, 20.435], [-1.647, 2.656, 20.377], [-7.959, 6.371, 21.866], [-2.713, 5.096, 21.861], [2.33, 3.816, 21.839], [-6.645, 7.642, 21.84], [-1.493, 6.477, 21.874], [-0.212, 1.213, 21.825], [-8.394, 8.1, 21.835], [-3.242, 6.815, 21.871], [-1.942, 1.688, 21.869], [-5.506, 5.25, 22.577], [-0.35, 3.972, 22.561], [-6.805, 10.397, 22.525], [-3.914, 7.533, 23.257], [-2.664, 2.36, 23.258], [-9.109, 8.805, 23.193], [-5.656, 7.933, 23.238], [-0.507, 6.778, 23.301], [0.772, 1.496, 23.203], [-4.385, 9.26, 23.26], [-2.989, 4.112, 23.288], [2.043, 2.812, 23.223]]}, "structure_relaxed_in_r2scan": {"lattice_angstrom": [[3.869, 3.869, 0.0], [-11.608, 7.738, 0.0], [1.616, -1.768, 39.393]], "species": ["B", "B", "B", "B", "B", "B", "B", "B", "B", "B", "B", "B", "B", "B", "B", "B", "B", "B", "B", "B", "B", "B", "B", "B", "B", "B", "B", "Y", "Y", "Y", "B", "B", "B", "B", "B", "B", "B", "B", "B", "P", "P", "P", "P", "P", "P", "Al", "Al", "Al", "Al", "Al", "P", "P", "P", "P", "P", "Al", "Al", "Al", "Al", "Al", "P", "P", "P", "P", "P", "Al", "Al", "Al", "Al", "Al", "P", "P", "P", "P", "P", "Al", "Al", "Al", "Al", "Al", "P", "P", "P", "P", "P", "Al", "Al", "Al", "Al", "Al", "P", "P", "P", "P", "P", "Al", "Al", "Al", "Al", "Al", "P", "P", "P", "P", "P", "Al", "Al", "Al", "Al", "Al", "P", "P", "P", "P", "P", "Al", "Al", "Al", "Al", "Al", "P", "P", "P", "P", "P", "B", "B", "B", "B", "B", "B", "B", "B", "B", "Y", "Y", "Y", "B", "B", "B", "B", "B", "B", "B", "B", "B", "B", "B", "B", "B", "B", "B", "B", "B", "B", "B", "B", "B", "B", "B", "B", "B", "B", "B", "B", "B", "B", "B", "B", "B", "B", "B", "B", "Y", "Y", "Y", "B", "B", "B", "B", "B", "B", "B", "B", "B", "B", "B", "B", "B", "B", "B", "B", "B", "B", "B", "B", "B", "B", "B", "B", "B", "B", "B", "B", "B", "B", "B", "B", "B", "B", "B", "B", "Y", "Y", "Y", "B", "B", "B", "B", "B", "B", "B", "B", "B"], "cartesian_positions_angstrom": [[1.912, 2.959, -14.786], [-1.56, 3.857, -14.765], [1.49, 4.712, -14.788], [-8.019, 10.292, -14.755], [0.626, 1.676, -14.769], [-5.8, 8.143, -14.676], [-1.121, 2.109, -14.763], [-3.24, 4.274, -14.711], [-8.833, 7.306, -14.71], [-7.569, 8.565, -14.735], [-10.577, 7.73, -14.717], [-0.643, 6.846, -14.716], [-3.624, 6.043, -14.707], [-2.371, 7.3, -14.684], [-5.382, 6.462, -14.654], [-0.231, 5.14, -14.733], [-4.529, 9.436, -14.689], [-6.692, 5.16, -14.66], [1.152, 3.688, -13.363], [-0.575, 4.096, -13.322], [-6.603, 8.901, -13.272], [-0.117, 2.347, -13.302], [-7.112, 10.601, -13.271], [-9.21, 6.32, -13.232], [-5.159, 3.757, -13.208], [-3.868, 5.088, -13.222], [-5.654, 5.484, -13.168], [-2.775, 2.563, -12.638], [-9.373, 9.012, -12.583], [-4.076, 7.754, -12.509], [-8.137, 6.644, -11.944], [2.009, 4.038, -11.942], [-0.437, 1.284, -11.924], [-1.094, 4.797, -11.885], [-6.474, 6.411, -11.957], [-7.013, 8.026, -11.868], [-1.434, 6.568, -11.864], [-7.929, 11.108, -11.851], [-2.806, 5.386, -11.83], [0.419, 4.179, -10.613], [-7.582, 9.654, -10.465], [-7.767, 5.522, -10.308], [-4.211, 3.109, -10.183], [-0.03, 2.075, -10.17], [-3.797, 5.308, -10.099], [-2.21, 1.855, -9.05], [-5.839, 5.85, -8.986], [-9.548, 9.62, -8.948], [-5.778, 9.691, -8.92], [-1.957, 5.866, -8.704], [-5.821, 7.751, -7.571], [1.972, 3.849, -7.563], [-9.651, 7.73, -7.542], [-1.907, 3.799, -7.538], [-5.87, 3.979, -7.448], [-11.603, 7.746, -6.167], [-3.922, 7.751, -6.134], [-7.732, 7.733, -6.161], [0.03, 3.836, -6.177], [-3.86, 3.882, -6.164], [0.0, 1.935, -4.788], [-7.738, 5.804, -4.788], [-7.738, 9.673, -4.788], [0.0, 5.804, -4.788], [-3.869, 5.804, -4.788], [-5.804, 9.673, -3.42], [-1.935, 5.804, -3.42], [-5.804, 5.804, -3.42], [-9.673, 9.673, -3.42], [-1.935, 1.935, -3.42], [-9.673, 7.738, -2.052], [-5.804, 3.869, -2.052], [-5.804, 7.738, -2.052], [1.935, 3.869, -2.052], [-1.935, 3.869, -2.052], [-3.869, 7.738, -0.684], [0.0, 3.869, -0.684], [-3.869, 3.869, -0.684], [-7.738, 7.738, -0.684], [0.0, 0.0, -0.684], [-7.738, 5.804, 0.684], [0.0, 5.804, 0.684], [-3.869, 5.804, 0.684], [-7.738, 9.673, 0.684], [0.0, 1.935, 0.684], [-1.935, 5.804, 2.052], [-9.673, 9.673, 2.052], [-1.935, 1.935, 2.052], [-5.804, 5.804, 2.052], [-5.804, 9.673, 2.052], [-5.804, 3.869, 3.42], [1.935, 3.869, 3.42], [-1.935, 3.869, 3.42], [-5.804, 7.738, 3.42], [-9.673, 7.738, 3.42], [0.0, 3.869, 4.788], [-7.738, 7.738, 4.788], [0.0, 0.0, 4.788], [-3.869, 3.869, 4.788], [-3.869, 7.738, 4.788], [0.042, 5.782, 6.18], [-7.788, 9.702, 6.153], [0.003, 1.944, 6.218], [-3.852, 5.797, 6.138], [-7.752, 5.806, 6.12], [-5.811, 5.781, 7.45], [-5.829, 9.766, 7.449], [-1.915, 5.746, 7.502], [-1.922, 1.923, 7.631], [1.937, 1.981, 7.618], [-5.867, 7.795, 8.683], [-1.915, 7.699, 8.797], [-2.022, 3.898, 9.002], [-9.595, 7.736, 8.957], [2.004, 3.88, 9.082], [-3.947, 7.725, 9.975], [-0.048, 3.914, 10.324], [-7.607, 7.718, 10.268], [-4.001, 3.964, 10.401], [-11.435, 7.693, 10.439], [-7.06, 5.605, 11.42], [-4.804, 6.029, 11.438], [-0.657, 5.897, 11.651], [-0.019, 1.995, 11.662], [-7.173, 9.467, 11.812], [-4.81, 7.092, 13.127], [-5.533, 8.746, 13.122], [-3.734, 8.558, 13.138], [1.227, 2.28, 13.161], [-8.638, 9.63, 13.204], [0.36, 5.734, 13.334], [-2.334, 3.034, 13.43], [-3.906, 3.516, 13.315], [-9.847, 8.499, 13.621], [-2.447, 5.908, 13.824], [-1.13, 0.735, 13.9], [-7.59, 7.243, 13.893], [-6.522, 4.868, 14.508], [0.515, 3.0, 14.564], [-5.12, 6.103, 14.538], [-4.823, 4.328, 14.49], [0.009, 4.713, 14.624], [-1.204, 3.388, 14.612], [-6.053, 9.418, 14.59], [-10.259, 7.27, 14.636], [-7.765, 9.953, 14.657], [-2.893, 7.648, 15.968], [0.101, 2.03, 16.016], [-3.738, 4.656, 15.926], [-2.034, 4.24, 15.972], [-4.152, 6.399, 16.013], [-8.899, 5.943, 16.007], [-11.092, 8.071, 16.053], [-8.057, 8.937, 16.106], [-7.214, 5.524, 16.021], [1.423, 3.336, 16.038], [-9.314, 7.684, 16.105], [0.986, 5.082, 16.078], [-5.91, 6.796, 16.015], [-0.753, 5.51, 16.048], [-5.022, 3.332, 16.015], [-1.634, 2.473, 16.097], [-6.326, 8.475, 16.052], [-8.505, 10.675, 16.076], [-7.025, 9.2, 17.529], [-5.767, 4.058, 17.466], [-0.581, 2.75, 17.517], [-9.611, 6.619, 17.519], [-4.457, 5.357, 17.454], [0.689, 4.055, 17.507], [-7.494, 10.934, 17.521], [-6.206, 5.79, 17.478], [-1.065, 4.484, 17.494], [-4.61, 8.071, 18.197], [-3.332, 2.925, 18.191], [-9.777, 9.367, 18.226], [-6.885, 6.48, 18.878], [-1.749, 5.185, 18.884], [3.416, 3.901, 18.892], [-8.624, 6.911, 18.903], [-3.483, 5.633, 18.876], [1.676, 4.358, 18.898], [-7.324, 8.217, 18.91], [-2.188, 6.937, 18.882], [-0.883, 1.771, 18.905], [-5.894, 6.785, 20.337], [-0.744, 5.495, 20.348], [-11.06, 8.078, 20.336], [-7.193, 5.486, 20.343], [-2.034, 4.195, 20.359], [-8.484, 10.647, 20.348], [-6.324, 8.532, 20.362], [-5.035, 3.377, 20.344], [0.122, 2.087, 20.352], [-8.944, 5.918, 20.369], [-3.781, 4.627, 20.349], [1.371, 3.338, 20.343], [-9.374, 7.665, 20.344], [-4.214, 6.375, 20.35], [0.942, 5.087, 20.365], [-8.074, 8.957, 20.356], [-2.916, 7.673, 20.361], [-1.625, 2.511, 20.366], [-7.921, 6.211, 21.818], [-2.77, 4.941, 21.821], [2.37, 3.645, 21.794], [-6.634, 7.512, 21.802], [-1.478, 6.251, 21.819], [-0.2, 1.072, 21.796], [-8.38, 7.946, 21.798], [-3.222, 6.673, 21.823], [-1.939, 1.518, 21.826], [-5.487, 5.088, 22.52], [-0.333, 3.807, 22.509], [-6.786, 10.231, 22.483], [-3.923, 7.353, 23.225], [-2.629, 2.219, 23.219], [-9.089, 8.646, 23.165], [-5.653, 7.802, 23.196], [-0.489, 6.558, 23.239], [0.785, 1.356, 23.179], [-4.356, 9.098, 23.219], [-3.042, 3.967, 23.242], [2.081, 2.652, 23.168]]}}, {"contact_face": "(100)", "contact_strains_percent": [3.3, 3.3], "area_angstrom2": 59.9, "formula": "Al32B80P36Y8", "electron_barrier_eV": 0.15, "hole_barrier_eV": 2.11, "interface_energy_J_per_m2": 1.47, "k_mesh": [4, 4, 1], "largest_force_eV_per_angstrom": 0.069, "relaxation_settled": true, "thickest_mixed_layer_angstrom": 0.0, "contact_atoms": 88, "contact_atoms_over_3.6_angstrom_from_the_semiconductors": 52, "structure_from_the_learned_potential": {"lattice_angstrom": [[7.738, 0.0, 0.0], [0.0, 7.738, 0.0], [-1.93, -1.934, 36.211]], "species": ["B", "B", "B", "B", "B", "B", "B", "B", "B", "B", "B", "B", "B", "B", "B", "B", "Y", "Y", "B", "B", "B", "B", "B", "B", "B", "B", "P", "P", "P", "P", "Al", "Al", "Al", "Al", "P", "P", "P", "P", "Al", "Al", "Al", "Al", "P", "P", "P", "P", "Al", "Al", "Al", "Al", "P", "P", "P", "P", "Al", "Al", "Al", "Al", "P", "P", "P", "P", "Al", "Al", "Al", "Al", "P", "P", "P", "P", "Al", "Al", "Al", "Al", "P", "P", "P", "P", "Al", "Al", "Al", "Al", "P", "P", "P", "P", "Al", "Al", "Al", "Al", "P", "P", "P", "P", "B", "B", "B", "B", "B", "B", "B", "B", "Y", "Y", "B", "B", "B", "B", "B", "B", "B", "B", "B", "B", "B", "B", "B", "B", "B", "B", "B", "B", "B", "B", "B", "B", "B", "B", "Y", "Y", "B", "B", "B", "B", "B", "B", "B", "B", "B", "B", "B", "B", "B", "B", "B", "B", "B", "B", "B", "B", "B", "B", "B", "B", "Y", "Y"], "cartesian_positions_angstrom": [[3.255, 1.933, -14.429], [7.124, 5.802, -14.429], [0.617, 1.934, -14.428], [4.486, 5.803, -14.427], [1.936, 3.249, -14.313], [5.806, 7.118, -14.313], [5.805, 4.485, -14.315], [1.936, 0.616, -14.315], [4.492, 1.935, -13.174], [0.623, 5.804, -13.174], [7.118, 1.935, -13.171], [3.248, 5.804, -13.171], [5.804, 3.236, -13.023], [1.934, 7.105, -13.023], [1.935, 4.499, -13.021], [5.804, 0.63, -13.021], [1.936, 1.931, -12.102], [5.805, 5.8, -12.102], [0.529, 4.53, -11.902], [0.53, 7.074, -11.901], [7.207, 0.659, -11.901], [4.399, 3.205, -11.902], [3.338, 4.528, -11.901], [7.204, 3.208, -11.901], [4.398, 0.661, -11.902], [3.335, 7.078, -11.901], [7.443, 1.934, -10.368], [3.573, 5.804, -10.368], [0.295, 5.803, -10.366], [4.165, 1.933, -10.366], [1.934, 1.939, -9.035], [5.803, 5.807, -9.035], [1.936, 5.807, -8.728], [5.805, 1.937, -8.728], [1.933, 3.8, -7.531], [5.804, 3.946, -7.532], [1.934, 0.077, -7.533], [5.804, 7.668, -7.532], [3.869, 3.87, -6.147], [3.868, 0.001, -6.146], [-0.001, 3.87, -6.146], [-0.0, 0.001, -6.146], [3.869, 5.804, -4.788], [3.869, 1.935, -4.788], [0.0, 5.804, -4.788], [0.0, 1.935, -4.788], [5.804, 1.935, -3.42], [5.804, 5.804, -3.42], [1.935, 1.935, -3.42], [1.935, 5.804, -3.42], [5.804, 3.869, -2.052], [5.804, 0.0, -2.052], [1.935, 3.869, -2.052], [1.935, 0.0, -2.052], [0.0, 0.0, -0.684], [0.0, 3.869, -0.684], [3.869, 0.0, -0.684], [3.869, 3.869, -0.684], [0.0, 1.935, 0.684], [0.0, 5.804, 0.684], [3.869, 1.935, 0.684], [3.869, 5.804, 0.684], [1.935, 5.804, 2.052], [1.935, 1.935, 2.052], [5.804, 5.804, 2.052], [5.804, 1.935, 2.052], [1.935, 0.0, 3.42], [1.935, 3.869, 3.42], [5.804, 0.0, 3.42], [5.804, 3.869, 3.42], [3.869, 3.869, 4.788], [3.869, 0.0, 4.788], [7.738, 3.869, 4.788], [7.738, 0.0, 4.788], [3.869, 5.792, 6.169], [3.87, 1.946, 6.17], [7.738, 5.815, 6.17], [7.738, 1.923, 6.169], [1.934, 1.934, 7.524], [5.803, 5.803, 7.524], [5.805, 1.933, 7.525], [1.936, 5.803, 7.525], [2.007, -0.001, 8.911], [5.729, 7.736, 8.911], [1.86, 3.868, 8.91], [5.877, 3.869, 8.911], [7.738, 7.736, 10.108], [3.868, 3.867, 10.108], [3.868, 7.732, 10.409], [7.738, 3.863, 10.409], [0.007, 1.644, 11.743], [3.876, 5.513, 11.743], [3.876, 2.223, 11.744], [0.006, 6.092, 11.744], [2.6, 2.469, 13.276], [6.47, 6.338, 13.276], [6.472, 1.405, 13.28], [2.603, 5.274, 13.28], [5.15, 2.465, 13.279], [1.278, 1.407, 13.281], [5.148, 5.276, 13.281], [1.28, 6.334, 13.279], [3.876, 0.002, 13.484], [0.007, 3.871, 13.484], [1.307, 0.0, 14.399], [5.176, 3.869, 14.399], [2.579, 3.87, 14.402], [6.448, 0.001, 14.402], [3.875, 2.554, 14.546], [0.006, 6.424, 14.546], [0.007, 1.314, 14.55], [3.876, 5.184, 14.55], [2.558, 0.001, 15.689], [6.428, 3.871, 15.689], [5.195, 0.002, 15.693], [1.326, 3.872, 15.693], [3.875, 1.317, 15.801], [0.006, 5.187, 15.801], [3.876, 6.424, 15.802], [0.006, 2.554, 15.802], [6.387, 2.591, 16.966], [2.518, 6.461, 16.966], [6.386, 5.148, 16.966], [2.517, 1.279, 16.966], [1.365, 5.154, 16.967], [5.234, 1.285, 16.967], [1.365, 2.587, 16.967], [5.235, 6.456, 16.967], [0.007, 0.0, 16.906], [3.876, 3.869, 16.906], [0.007, 2.504, 18.117], [3.876, 6.373, 18.117], [1.232, 3.87, 18.257], [5.101, 0.001, 18.257], [6.52, 3.87, 18.261], [2.651, 0.0, 18.261], [0.006, 5.234, 18.117], [3.875, 1.365, 18.117], [3.874, 2.642, 19.33], [0.005, 6.511, 19.33], [3.874, 5.095, 19.33], [0.005, 1.226, 19.33], [2.51, 3.869, 19.471], [6.379, 0.0, 19.471], [5.24, 3.869, 19.473], [1.37, 0.0, 19.473], [2.594, 2.51, 20.621], [6.463, 6.379, 20.621], [2.595, 5.228, 20.621], [6.464, 1.359, 20.621], [5.155, 5.23, 20.621], [1.285, 1.36, 20.621], [5.156, 2.51, 20.622], [1.287, 6.379, 20.622], [3.876, -0.001, 20.684], [0.006, 3.868, 20.684]]}, "structure_relaxed_in_r2scan": {"lattice_angstrom": [[7.738, 0.0, 0.0], [0.0, 7.738, 0.0], [-1.929, -1.933, 36.199]], "species": ["B", "B", "B", "B", "B", "B", "B", "B", "B", "B", "B", "B", "B", "B", "B", "B", "Y", "Y", "B", "B", "B", "B", "B", "B", "B", "B", "P", "P", "P", "P", "Al", "Al", "Al", "Al", "P", "P", "P", "P", "Al", "Al", "Al", "Al", "P", "P", "P", "P", "Al", "Al", "Al", "Al", "P", "P", "P", "P", "Al", "Al", "Al", "Al", "P", "P", "P", "P", "Al", "Al", "Al", "Al", "P", "P", "P", "P", "Al", "Al", "Al", "Al", "P", "P", "P", "P", "Al", "Al", "Al", "Al", "P", "P", "P", "P", "Al", "Al", "Al", "Al", "P", "P", "P", "P", "B", "B", "B", "B", "B", "B", "B", "B", "Y", "Y", "B", "B", "B", "B", "B", "B", "B", "B", "B", "B", "B", "B", "B", "B", "B", "B", "B", "B", "B", "B", "B", "B", "B", "B", "Y", "Y", "B", "B", "B", "B", "B", "B", "B", "B", "B", "B", "B", "B", "B", "B", "B", "B", "B", "B", "B", "B", "B", "B", "B", "B", "Y", "Y"], "cartesian_positions_angstrom": [[3.262, 1.934, -14.446], [7.131, 5.803, -14.446], [0.608, 1.933, -14.446], [4.478, 5.803, -14.446], [1.935, 3.257, -14.364], [5.804, 7.126, -14.364], [5.804, 4.478, -14.364], [1.935, 0.609, -14.364], [4.477, 1.934, -13.186], [0.608, 5.803, -13.186], [7.132, 1.933, -13.186], [3.263, 5.803, -13.186], [5.804, 3.238, -13.033], [1.935, 7.107, -13.033], [1.935, 4.498, -13.033], [5.804, 0.628, -13.033], [1.934, 1.933, -12.108], [5.804, 5.803, -12.108], [0.524, 4.539, -11.925], [0.523, 7.067, -11.925], [7.216, 0.669, -11.925], [4.393, 3.198, -11.925], [3.346, 4.538, -11.925], [7.216, 3.199, -11.925], [4.393, 0.67, -11.925], [3.347, 7.068, -11.925], [7.451, 1.934, -10.36], [3.582, 5.804, -10.36], [0.287, 5.804, -10.359], [4.157, 1.934, -10.359], [1.934, 1.935, -9.032], [5.804, 5.804, -9.032], [1.935, 5.804, -8.729], [5.804, 1.935, -8.729], [1.934, 3.797, -7.529], [5.804, 3.942, -7.529], [1.935, 0.073, -7.528], [5.804, 7.666, -7.528], [3.869, 3.869, -6.158], [3.869, -0.0, -6.158], [-0.0, 3.869, -6.158], [-0.0, -0.0, -6.158], [3.869, 5.804, -4.788], [3.869, 1.935, -4.788], [0.0, 5.804, -4.788], [0.0, 1.935, -4.788], [5.804, 1.935, -3.42], [5.804, 5.804, -3.42], [1.935, 1.935, -3.42], [1.935, 5.804, -3.42], [5.804, 3.869, -2.052], [5.804, 0.0, -2.052], [1.935, 3.869, -2.052], [1.935, 0.0, -2.052], [0.0, 0.0, -0.684], [0.0, 3.869, -0.684], [3.869, 0.0, -0.684], [3.869, 3.869, -0.684], [0.0, 1.935, 0.684], [0.0, 5.804, 0.684], [3.869, 1.935, 0.684], [3.869, 5.804, 0.684], [1.935, 5.804, 2.052], [1.935, 1.935, 2.052], [5.804, 5.804, 2.052], [5.804, 1.935, 2.052], [1.935, 0.0, 3.42], [1.935, 3.869, 3.42], [5.804, 0.0, 3.42], [5.804, 3.869, 3.42], [3.869, 3.869, 4.788], [3.869, 0.0, 4.788], [7.738, 3.869, 4.788], [7.738, 0.0, 4.788], [3.871, 5.792, 6.161], [3.871, 1.946, 6.16], [7.74, 5.815, 6.16], [7.74, 1.923, 6.161], [1.937, 1.935, 7.533], [5.806, 5.804, 7.533], [5.805, 1.935, 7.533], [1.936, 5.804, 7.533], [2.012, 0.001, 8.904], [5.732, 7.739, 8.904], [1.862, 3.87, 8.904], [5.881, 3.87, 8.904], [7.741, 7.739, 10.105], [3.872, 3.87, 10.105], [3.872, 7.739, 10.41], [7.741, 3.87, 10.41], [0.005, 1.647, 11.737], [3.874, 5.516, 11.737], [3.874, 2.224, 11.737], [0.005, 6.094, 11.737], [2.61, 2.459, 13.303], [6.479, 6.328, 13.303], [6.48, 1.411, 13.303], [2.61, 5.281, 13.303], [5.139, 2.458, 13.304], [1.27, 1.411, 13.303], [5.14, 5.281, 13.303], [1.27, 6.328, 13.304], [3.875, 0.001, 13.486], [0.006, 3.87, 13.486], [1.312, 0.001, 14.411], [5.181, 3.87, 14.411], [2.57, 3.87, 14.412], [6.439, 0.001, 14.412], [3.875, 2.543, 14.564], [0.006, 6.412, 14.564], [0.006, 1.328, 14.564], [3.875, 5.197, 14.564], [2.552, 0.001, 15.744], [6.421, 3.87, 15.744], [5.199, 0.0, 15.743], [1.33, 3.87, 15.743], [3.875, 1.328, 15.825], [0.006, 5.197, 15.825], [3.876, 6.412, 15.826], [0.006, 2.543, 15.826], [6.389, 2.569, 16.974], [2.52, 6.438, 16.974], [6.389, 5.17, 16.974], [2.52, 1.301, 16.974], [1.362, 5.169, 16.975], [5.231, 1.3, 16.975], [1.362, 2.57, 16.975], [5.232, 6.44, 16.975], [0.008, 0.001, 16.863], [3.877, 3.87, 16.863], [0.006, 2.476, 18.106], [3.875, 6.345, 18.106], [1.203, 3.87, 18.255], [5.073, 0.001, 18.255], [6.547, 3.87, 18.254], [2.678, 0.001, 18.254], [0.006, 5.264, 18.106], [3.875, 1.395, 18.106], [3.875, 2.672, 19.325], [0.006, 6.541, 19.325], [3.875, 5.068, 19.325], [0.006, 1.199, 19.325], [2.481, 3.87, 19.473], [6.35, 0.001, 19.473], [5.269, 3.87, 19.473], [1.4, 0.001, 19.473], [2.575, 2.514, 20.604], [6.444, 6.383, 20.604], [2.575, 5.226, 20.604], [6.444, 1.357, 20.604], [5.175, 5.226, 20.604], [1.306, 1.357, 20.604], [5.176, 2.514, 20.604], [1.306, 6.383, 20.604], [3.875, -0.0, 20.716], [0.006, 3.869, 20.716]]}}], "notes_on_the_results": {"notes": ["in cells 1 and 2 the two interfaces together are rich in the semiconductor's anions, as the search could choose among a face's endings and add atoms; a real contact with fewer to draw on could have another barrier", "the search could add or remove atoms at the chemical potentials given, as if from a reservoir, and the interface energy includes what that gained; had the two crystals been their only source, with pure elements left over, the same cells would give 2.28 J/m², or less if those elements reacted in turn"]}, "run_times": ["structure search with the learned potential PET-MAD, 3 runs (123 to 224 atoms): 758 to 962 s each on 16 vCPUs (AMD EPYC).", "r²SCAN relaxation in our DFT code, 2 runs (156 to 224 atoms): 57 to 591 s each on 16 vCPUs (AMD EPYC).", "r²SCAN single point in our DFT code (224 atoms): 617 s on 16 vCPUs (Intel Xeon).", "r²SCAN single point in our DFT code (156 atoms): 112 s on 16 vCPUs (Intel Xeon)."]}